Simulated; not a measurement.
{"formula": "Sr2InSn3", "space_group": "Cm", "property": "optical response and colour of a metal", "method": {"name": "r²SCAN", "program": "dft", "known_error": "In our tests on 21 metals, its reflectance near 633 nm missed the measured one by 4 percentage points in the median, but by 19 to 28 in copper, TiN and AuAl₂, and in an earlier test by 38 in VN."}, "notes": ["The spectrum is that of independent particles, without local fields or spin–orbit coupling. The free electrons' damping isn't calculated, but taken as 0.1 eV. The transitions between bands are smeared by 0.1 eV, and their lifetimes, which would smooth peaks and dips, are left out.", "A reflectance is a flat surface's at normal incidence, and the colour is that of its mirror reflection in daylight. They and ε are means over polarisations. The film is free-standing and has that mean ε, and the sunlight is AM1.5G. The sphere is far smaller than the wavelength, and a value for a range is a mean over photon energy.", "The lowest plasmon is taken as the first energy at which ε₁ rises through zero with an ε₂ under 2, or under 5 if that zero is sharp. The strongest peak of energy loss can lie far higher. Over 8 eV ε₁ often grazes zero, so the plasmon can be many eV wide, and another zero could have counted. Its energy hasn't been tested against measurement."], "values": {"unscreened_plasma_energy_of_free_electrons_eV": 3.36, "least_unscreened_plasma_energy_over_polarisations_eV": 3.14, "polarisation_of_plasmon_and_onset": "in the direction in which the crystal conducts best", "lowest_plasmon_eV": 11.94, "interband_onset_eV": null, "reflectance_percent": {"450 nm": 59, "550 nm": 57, "633 nm": 54, "650 nm": 54}, "permittivity_at_633_nm": {"ε1": -0.56, "ε2": 21}, "interband_ε2": {"0.5 eV": 44, "0.75 eV": 34, "1 eV": 27, "1.25 eV": 28, "1.5 eV": 31, "2 eV": 21, "3 eV": 16, "5 eV": 4.8}, "plasmonic_quality_−ε1/ε2_at_633_nm": 0.03, "colour_CIELAB": {"L*": 80, "a*": -1, "b*": -2, "C*": 2}, "sunlight_absorbed_by_an_opaque_piece_percent": 42, "daylight_through_a_10_nm_film_percent": 21, "width_of_hyperbolic_range_eV": 0.0, "absorption_of_a_small_sphere_in_water_um2_per_um3": {"400 to 700 nm": 13, "700 to 1350 nm": 5.3}, "mean_interband_ε2_from_800_to_2500_nm": 32}, "structure": {"cell": {"a": 12.518, "b": 4.747, "c": 7.857, "beta": 127.21}, "sites": [["Sr", "2a", 0, 0, 0], ["Sr", "2a", 0.1291, 0, 0.6305], ["In", "2a", 0.4062, 0, 0.2237], ["Sn", "2a", 0.4087, 0, 0.6145], ["Sn", "2a", 0.7187, 0, 0.4065], ["Sn", "2a", 0.7271, 0, 0.027]], "relaxed_in": "r²SCAN", "starting_structure": "a calculated one from the Alexandria database"}, "ground_state": {"method": "r²SCAN", "program": "dft", "energy_above_hull_meV_per_atom": 79, "magnetic_order": "none"}, "notes_on_the_results": {"notes": ["The free electrons' plasma energy is 3.36 eV (3.6 at 24° from c, 3.3 along b and 3.1 at 61° from a). The plasmon is given for light polarised in the direction in which the crystal conducts best. That polarisation's ε₁ first rises through zero at 0.91 eV, but with an ε₂ of 28 that is too damped to count as a plasmon. The lowest zero that is sharp, or has little loss, is the plasmon at 11.94 eV.", "For light polarised in the direction in which the crystal conducts best, the ε₂ of the transitions between bands is already over 1 at 0.3 eV, the lowest energy that is looked at, so no onset is given. A clear window, in which it stays under 1 just above the plasmon, is looked for only where the plasmon lies under 5 eV.", "At 633 nm, by axis, ε is −13 + 30i nearly perpendicular to the bc plane, 4.7 + 17i at 6° from c and 6.7 + 17i along b. Depending on the polarisation, the reflectance runs from 46 to 69%, a contrast of 22 points by the unrounded values.", "The absorption of a small sphere of it in water has no strong, clear peak between 0.5 and 5 eV, but rises to 111 μm² per μm³ by 5 eV. The sphere's plasmon needs ε₁ near −3.5 and a small ε₂.", "From 1.48 eV to 2.78 eV, ε₁ is negative for one polarisation and positive for another, and that is the widest of several such stretches. But to count as hyperbolic it has to be larger in size than ε₂ in both, and no such range is 0.05 eV wide. Within that stretch it comes nearest at 1.92 eV, where ε is −14 + 31i nearly perpendicular to the bc plane and 6.7 + 17i along b."]}, "run_times": {"this_property": ["r²SCAN single point with independent-particle optics (6 atoms, 360 k-points, 99 bands, k·p interpolation between the k-points): 2.1 min on 4 vCPUs (AMD EPYC)."]}}